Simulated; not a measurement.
{"step": "Co(tmeda)(C2H5)Cl* + H* → Co(tmeda)Cl* + C2H6*", "abbreviations": {"tmeda": "tetramethylethylenediamine, C6H16N2"}, "face": "CoAl(110)", "about": "Part of a network of reactions for the thermal atomic layer deposition of CoAl on itself. The slab was cut from the crystal at rev-vdW-DF2's lattice (a = 2.839 Å), and is 6.2 Å thick, with its lowest 50% of atoms held and Al and Co outermost. It's the face that NiAl and RhAl have lowest in rev-vdW-DF2, and its surface energy is 5% above that of CoAl's own lowest, (210), at the middle of the film's range of chemical potentials. In rev-vdW-DF2's tests of this slab with Cl, CO and an adatom, a finer k-mesh than the energies' moved an energy of adsorption by up to 0.02 eV (0.8%), a wider cell (where the site was the same) by 0.006 eV (0.3%), and more held layers by 0.04 eV (1.9%), where the percentages are of those energies' mean size. The clean slab has no moment in rev-vdW-DF2, but r²SCAN+rVV10 has a magnetic state that is 41 meV an atom lower, which isn't used.", "method": "Plane-wave PAW DFT in our DFT code. rev-vdW-DF2 made the structures and vibrations, from starts that learned potentials proposed, and r²SCAN+rVV10, optB88-vdW and RPBE are single points on those structures. optB88-vdW is close kin to rev-vdW-DF2, so their agreement shows little, and RPBE has no dispersion, so it binds large fragments too weakly. A star marks what is adsorbed. Each fragment is alone in its cell on a clean face, where a film that grows is crowded and rough. Energies are electronic, with no zero-point energy unless they say so. The slab is Al56Co56, with its lowest 56 atoms held, in a cell of 1.60 nm² by 25 Å, with a dipole correction. Its k-mesh is 2×2 shifted for structures and 2×2 shifted for energies, which are extrapolated from a Gaussian smearing of 0.2 eV. Each energy had a search for lower electronic states. rev-vdW-DF2's also tested for a magnet, and the other methods have spin only where it found one. Wavenumbers are with the slab held still, so by the reduced mass the stretch of a bond to one of its atoms is too low, by up to about half where that atom is much the lighter. Reactants and products are each at their lowest found, and apart, from runs that aren't among those timed here. Atoms count as bonded within 1.22 times the sum of their covalent radii plus 0.1 Å, and hollows of different stacking aren't told apart.", "search": "The learned potential PET-MAD began 36 scans and 80 guesses with the bonds half made, and refined the lowest, which it also tried at 24 other places. Another learned potential climbed from 32 copies of the lowest tops. DFT tried 3 of the lowest paths, and a lower one may exist. Moves between sites and conformers are taken to be faster than the step. One calculator jumped between all these structures, which is the likely cause of any warning on its trajectory's energy.", "known_errors": ["Against 15 barriers of small molecules on Ru, Rh, Ir and NiAl, derived from measurements (three are those of functionals that match molecular beams, one of them RPBE), the mean absolute error was 0.41 eV (46% of the mean size) in rev-vdW-DF2, 0.50 (55%) in r²SCAN+rVV10, 0.35 (39%) in optB88-vdW and 0.16 (18%) in RPBE. On average rev-vdW-DF2 put the 7 from the gas 0.56 eV (77%) too low, the 5 splittings on the surface 0.29 eV (31%) too low and the 3 recombinations 0.28 eV (22%) too high. In rev-vdW-DF2, 29 differences between them of over 0.2 eV (0.87 on average) were 58% off, and 86% had the right sign. So rev-vdW-DF2 missed our pass mark (0.2 eV and 25%, with differences under 50% off and 85% right in sign). RPBE met it. Trends between faces are barely tested. No measured case had a halogen, a precursor or a large ligand, or was on Mo or a silicide.", "In all 26 whole reactions that were checked against tabulated enthalpies (of metal halides, carbonyls and RuO₄), all four methods put the way from the gaseous precursor to the film too far uphill, by a mean 1.6 to 1.9 eV a molecule (47% to 57% of the mean size). Their spread doesn't show this error, and how it's shared among the steps is unknown.", "A random 162 steps were searched again on PET-MAD alone, about three times as hard and from another seed. In rev-vdW-DF2 its top was over 0.1 eV lower (about 14% of a typical barrier) in 24, and that much higher in 11. Only 10 of the lower ones were converged saddles that lead to the products, and those were at most 0.5 eV lower.", "As a test of the program alone, VASP made r²SCAN+rVV10 single points on the same structures for 1099 steps of smaller fragments without spin. Its barriers differed from our DFT code's by a mean 0.004 eV (0.6% of their mean size), and by at most 0.03."], "outcome": "The top is a saddle that was converged on DFT's forces, with a negative curvature along its mode. DFT relaxations from its two sides gave the structures before and after it. Those could stop at 0.05 eV/Å, so either may be a shelf and no true minimum.", "top_above_the_reactants_eV": {"rev-vdW-DF2": 1.14, "r²SCAN+rVV10": 1.2, "optB88-vdW": 1.01, "RPBE": 1.14, "range": "0.19 eV, 17% of their mean size (0.19 eV without RPBE)"}, "reaction_energy_eV": {"rev-vdW-DF2": -0.67, "optB88-vdW": -0.9, "RPBE": -1.4, "signs": "agree"}, "rates": {"about": "By transition-state theory, at kT/h over the highest in free energy of the top and the two sides, with no tunnelling, diffusion or count of equivalent paths. Where two fragments meet, a constant is per site, and is to be multiplied by both coverages. The adsorbate's atoms vibrate harmonically on a rigid slab, with imaginary modes and those under 50 cm⁻¹ raised to that, which understates the entropy of what is loosely bound.", "°C": [200, 300, 400], "forward": {"rev-vdW-DF2_zero_point_change_to_the_top_eV": 0.08, "rev-vdW-DF2_prefactor_over_the_top_at_300_°C_per_s": "2.0e+13", "log10_rate_constant_per_s": {"rev-vdW-DF2": [0.3, 2.6, 4.2], "r²SCAN+rVV10": [-0.4, 2.0, 3.7], "optB88-vdW": [1.6, 3.7, 5.1], "RPBE": [0.3, 2.6, 4.2], "range": [2.0, 1.7, 1.4], "range_without_RPBE": [2.0, 1.7, 1.4]}}, "backward": {"rev-vdW-DF2_zero_point_change_to_the_top_eV": -0.09, "rev-vdW-DF2_prefactor_over_the_top_at_300_°C_per_s": "1.4e+10", "log10_rate_constant_per_s": {"rev-vdW-DF2": [-8.0, -4.9, -2.7], "r²SCAN+rVV10": [-7.1, -4.1, -2.1], "optB88-vdW": [-9.2, -5.9, -3.5], "RPBE": [-15.8, -11.3, -8.2], "range": [8.7, 7.2, 6.1], "range_without_RPBE": [2.1, 1.8, 1.4]}}}, "in_rev-vdW-DF2": {"apart": {"Co(tmeda)(C2H5)Cl*": "Co to 2 Al and 1 Co; C to 1 Co; H to 1 Co (×2); Cl to 1 Al and 2 Co", "H*": "H to 2 Co", "Co(tmeda)Cl*": "Co to 2 Al and 1 Co; Cl to 1 Co", "C2H6*": "no bond to the slab"}, "along_the_path": {"before": {"eV_against_the_top_on_the_structures_mesh": -0.51, "parting_Co1–C2_Å": 2.0, "forming_C2–H34_Å": 2.37, "bonded": "Cl to 1 Al and 1 Co; H to 1 Co"}, "top": {"eV_against_the_top_on_the_structures_mesh": 0.0, "parting_Co1–C2_Å": 2.14, "forming_C2–H34_Å": 1.41, "bonded": "Co to 1 Al; Cl to 1 Al and 1 Co"}, "after": {"eV_against_the_top_on_the_structures_mesh": -1.67, "parting_Co1–C2_Å": 6.17, "forming_C2–H34_Å": 1.1, "bonded": "Co to 2 Al and 1 Co; Cl to 1 Co"}}, "at_the_top": {"bonds_to_the_slab_Å": {"Co1–Al(s)": [2.75], "Cl33–Co(s)": [2.23], "Cl33–Al(s)": [2.67]}, "own_bonds_Å": {"Co1–C2": 2.14, "C2–C5": 1.52, "Co1–N13": 2.17, "C9–N13": 1.49, "N13–C14": 1.48, "N13–C18": 1.49, "C18–C21": 1.51, "Co1–N24": 2.2, "C21–N24": 1.48, "N24–C25": 1.48, "N24–C29": 1.48, "Co1–Cl33": 2.19, "Co1–H34": 1.61}, "bader_charge_e": -0.09, "bader_charges_e": {"Co1": 0.54, "C2": -0.12, "C5": 0.02, "C9": 0.28, "N13": -0.92, "C14": 0.25, "C18": 0.3, "C21": 0.31, "N24": -0.93, "C25": 0.28, "C29": 0.3, "Cl33": -0.59}, "work_function_eV": {"clean": 5.01, "with_it": 3.24}, "d_band_centre_of_the_bonded_atoms_when_clean_eV": -0.72, "largest_move_of_a_slab_atom_Å": 0.12, "wavenumbers_cm-1": "724i 39 45 49 64 81 98 116 123 148 165 173 180 190 206 222 238 248 255 263 273 290 300 306 321 362 380 393 411 441 457 482 498 585 700 756 763 785 889 913 937 974 983 986 997 1025 1046 1048 1067 1079 1101 1132 1150 1161 1182 1209 1224 1225 1253 1268 1326 1343 1359 1367 1384 1389 1403 1406 1414 1419 1423 1427 1428 1432 1438 1443 1450 1455 1457 1460 1565 2705 2892 2894 2898 2898 2904 2912 2916 2929 2955 2972 2975 2980 2985 3004 3009 3009 3039 3049 3053 3053", "structure_Å": "Co1 0.00 0.00 2.47; C2 1.99 -0.29 3.21; H3 1.52 0.05 4.15; H4 2.79 0.42 2.97; C5 2.55 -1.69 3.39; H6 2.87 -2.15 2.43; H7 1.83 -2.38 3.85; H8 3.45 -1.65 4.03; C9 1.28 2.70 3.46; H10 1.73 2.81 2.47; H11 1.96 2.14 4.11; H12 1.12 3.70 3.89; N13 -0.02 1.98 3.35; C14 -0.97 2.93 2.71; H15 -0.50 3.31 1.77; H16 -1.14 3.81 3.36; H17 -1.92 2.45 2.45; C18 -0.51 1.73 4.73; H19 -0.68 2.69 5.25; H20 0.27 1.19 5.29; C21 -1.79 0.92 4.69; H22 -2.56 1.46 4.13; H23 -2.18 0.75 5.71; N24 -1.54 -0.37 4.01; C25 -2.83 -0.90 3.51; H26 -3.53 -1.05 4.35; H27 -3.26 -0.19 2.79; H28 -2.66 -1.86 3.00; C29 -0.98 -1.33 4.98; H30 -0.81 -2.29 4.49; H31 -0.03 -0.97 5.38; H32 -1.69 -1.47 5.82; Cl33 -0.25 -2.11 1.97; H34 1.50 -0.08 1.90; Al(s) -0.97 0.78 0.02; Al(s) 1.41 -2.57 -0.07; Co(s) -0.97 -1.67 -0.09"}}, "notes": ["Whatever has over nine atoms other than H is in a wider cell than the rest. Each energy is taken against its own cell's clean slab."], "doubts": ["Some of these results are doubtful; see the notes after them."], "notes_on_the_results": {"doubts": ["Co(tmeda)(C2H5)Cl* has a moment, but r²SCAN+rVV10 would make the whole slab a magnet. So that method ran without spin, and its energy includes rev-vdW-DF2's change with spin, of -0.07 eV.", "Co(tmeda)(C2H5)Cl* had the program's warning on its electronic state: unconfirmed state.", "Co(tmeda)Cl* has a moment, but r²SCAN+rVV10 would make the whole slab a magnet. So that method ran without spin, and its energy includes rev-vdW-DF2's change with spin, of -0.22 eV.", "The top had the program's warning on its electronic state: unconfirmed nonmagnetic state."]}, "run_times": ["a search for a fragment's poses with the learned potential PET-MAD (145 atoms): 1,935 s on 16 vCPUs (Intel Xeon).", "a search for a step's saddles with the learned potential PET-MAD (146 atoms): 10,471 s on 16 vCPUs (Intel Xeon).", "rev-vdW-DF2 search for a saddle and its ends in our DFT code, with the learned potential PET-MAD choosing the steps, 2 runs (146 atoms): 802 to 3,041 s each on 16 vCPUs (AMD EPYC, Intel Xeon).", "rev-vdW-DF2 relaxation of a slab in our DFT code (112 atoms): 90 s on 16 vCPUs (AMD EPYC).", "rev-vdW-DF2 single point on a slab in our DFT code, with a search for lower electronic states, 3 runs (112 to 146 atoms): 39 to 4,061 s each on 16 vCPUs (AMD EPYC, Intel Xeon).", "r²SCAN+rVV10 single point on a slab in our DFT code, with a search for lower electronic states, 2 runs (112 to 146 atoms): 229 to 432 s each on 16 vCPUs (AMD EPYC, Intel Xeon).", "optB88-vdW single point on a slab in our DFT code, with a search for lower electronic states, 2 runs (112 to 146 atoms): 59 to 76 s each on 16 vCPUs (AMD EPYC).", "RPBE single point on a slab in our DFT code, with a search for lower electronic states, 2 runs (112 to 146 atoms): 37 to 80 s each on 16 vCPUs (AMD EPYC, Intel Xeon).", "searches for saddles and their ends with a learned potential, and not DFT (146 atoms): 36 s on one shared H100.", "rev-vdW-DF2 force constants of an adsorbate by finite differences in our DFT code, 6 runs (146 atoms): 687 to 2,127 s each on 16 vCPUs (AMD EPYC, Intel Xeon)."]}